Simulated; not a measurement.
{"formula": "ScGa3", "space_group": "P6_3/mmc", "property": "optical response and colour of a metal", "method": {"name": "r²SCAN", "program": "dft", "known_error": "In our tests on 21 metals, its reflectance near 633 nm missed the measured one by 4 percentage points in the median, but by 19 to 28 in copper, TiN and AuAl₂, and in an earlier test by 38 in VN."}, "notes": ["The spectrum is that of independent particles, without local fields or spin–orbit coupling. The free electrons' damping isn't calculated, but taken as 0.1 eV. The transitions between bands are smeared by 0.1 eV, and their lifetimes, which would smooth peaks and dips, are left out.", "A reflectance is a flat surface's at normal incidence, and the colour is that of its mirror reflection in daylight. They and ε are means over polarisations. The film is free-standing and has that mean ε, and the sunlight is AM1.5G. The sphere is far smaller than the wavelength, and a value for a range is a mean over photon energy. The dip is the lowest clear local minimum from 390 to 750 nm, and its place is only rough.", "The lowest plasmon is taken as the first energy at which ε₁ rises through zero with an ε₂ under 2, or under 5 if that zero is sharp. The strongest peak of energy loss can lie far higher. Over 8 eV ε₁ often grazes zero, so the plasmon can be many eV wide, and another zero could have counted. Its energy hasn't been tested against measurement."], "values": {"unscreened_plasma_energy_of_free_electrons_eV": 4.81, "least_unscreened_plasma_energy_over_polarisations_eV": 4.27, "polarisation_of_plasmon_and_onset": "along c", "lowest_plasmon_eV": 14.52, "interband_onset_eV": null, "reflectance_percent": {"450 nm": 64, "550 nm": 67, "633 nm": 62, "650 nm": 62}, "permittivity_at_633_nm": {"ε1": 2.5, "ε2": 37}, "dip_in_reflectance": {"wavelength_nm": 660, "reflectance_percent": 62}, "interband_ε2": {"0.5 eV": 47, "0.75 eV": 46, "1 eV": 46, "1.25 eV": 56, "1.5 eV": 43, "2 eV": 38, "3 eV": 23, "5 eV": 9.2}, "colour_CIELAB": {"L*": 85, "a*": -3, "b*": 1, "C*": 3}, "sunlight_absorbed_by_an_opaque_piece_percent": 34, "daylight_through_a_10_nm_film_percent": 10, "width_of_hyperbolic_range_eV": 0.0, "absorption_of_a_small_sphere_in_water_um2_per_um3": {"400 to 700 nm": 9.0, "700 to 1350 nm": 3.1}, "mean_interband_ε2_from_800_to_2500_nm": 49}, "structure": {"cell": {"a": 5.956, "c": 4.463}, "sites": [["Sc", "2c", "1/3", "2/3", 0.25], ["Ga", "6h", 0.8462, 0.6924, 0.25]], "relaxed_in": "r²SCAN", "starting_structure": "a calculated one from the Alexandria database"}, "ground_state": {"method": "r²SCAN", "program": "dft", "energy_above_hull_meV_per_atom": 48, "magnetic_order": "none"}, "notes_on_the_results": {"notes": ["The free electrons' plasma energy is 4.81 eV (4.3 across c and 5.7 along c). The plasmon is given for light polarised along c, where the crystal conducts best. That polarisation's ε₁ first rises through zero at 1.15 eV, but with an ε₂ of 42 that is too damped to count as a plasmon. The lowest zero that is sharp, or has little loss, is the plasmon at 14.52 eV.", "Up to 8 eV, the mean ε₂ of the transitions between bands has local peaks of 56 at 0.6 eV and 58 at 1.2 eV. For light polarised along c, the ε₂ of the transitions between bands is already over 1 at 0.3 eV, the lowest energy that is looked at, so no onset is given. A clear window, in which it stays under 1 just above the plasmon, is looked for only where the plasmon lies under 5 eV.", "The absorption of a small sphere of it in water has no strong, clear peak between 0.5 and 5 eV, but rises to 40 μm² per μm³ by 5 eV. The sphere's plasmon needs ε₁ near −3.5 and a small ε₂.", "From 0.63 eV to 1.15 eV, ε₁ is negative for one polarisation and positive for another, and that is the widest of several such stretches. But to count as hyperbolic it has to be larger in size than ε₂ in both, and no such range is 0.05 eV wide. Within that stretch it comes nearest at 0.84 eV, where ε is 21 + 37i across c and −29 + 54i along c.", "The remaining notes are on the crystal's structure and ground state.", "The crystal lies 48 meV per atom above another structure of this formula, a measured one (COD 1523115) in space group Pm-3m."]}, "run_times": {"this_property": ["r²SCAN single point with independent-particle optics (8 atoms, 640 k-points, 102 bands, k·p interpolation between the k-points): 32 s on 4 vCPUs (AMD EPYC)."]}}